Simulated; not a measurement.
{"series": "the step X–H + H′₂ → X–H′ + HH′ (X is the site's own atom), at the dangling bonds in a stack of HfO₂/SiO₂ on Si(001)", "what_changes": "the site", "about": "These values are gathered from the members' own records, and the series may have further members that aren't given here. A pair of members is compared in the methods that have both. The methods disagree on it if two put it in opposite orders, each by more than any stated margin, and it's otherwise too close to tell if one is within that margin. Signs are counted likewise. A percentage is null where the mean size is within the margin. Agreement between methods doesn't show that they're right.", "quantities": [{"quantity": "the barrier from the start, in eV", "methods_and_checks": ["Plane-wave PAW DFT, with waves that fade out about a cutoff of 510 eV and end at 561, the one k-point (¼, ¼, ¼) and 0.01 eV of Gaussian smearing. A learned potential proposed each route, and r²SCAN and HSE06 each relaxed its ends and its elastic band, unless a member's note says otherwise. The other hybrids are single points on HSE06's path, and the other functionals on r²SCAN's. Each member has its own lowest route, so the partner atoms can differ, as well as what the series changes. A route has a start and an end. Each is this route's own local minimum, with the reactants or the products side by side, and their lowest form can lie well under it. Against 10 measured activation energies of H₂'s reaction with dangling bonds and of the H's loss, with zero-point terms, HSE06 was 0.35 eV off on average (16% of their size). That missed our marks, but beat predicting no change between like cases. The others' mean misses were: HISS 0.36 eV (17%), r²SCAN 0.39 eV (18%). At the Si and Ge of a channel, its barriers counted from H₂ in the gas were on average 0.33 eV too low (21%), and its energies to free an H atom 0.48 eV too high (18%). Some of the measured barriers count from H₂ dissolved in the oxide, which could move that first error by 0.1 eV (6%) either way. Those are all in Si, SiGe, SiC or SiO₂, and no other material's, passivant's or step's energy was checked."], "members": [{"member": "a dangling bond on Si, backed by two Si and one O, at H102, 0.6 Å into the Si from interface 1, the upper (001) face of Si under SiO₂", "note": "In HSE06 the path passes a well of at least 0.76 eV, so it is more than one step, and only one of its tops was climbed. In r²SCAN the path passes a well of at least 0.52 eV, so it is more than one step, and only one of its tops was climbed.", "HSE06": 1.81, "HISS": 1.97, "r²SCAN": 1.77, "r²SCAN+rVV10": 1.76, "RPBE": 1.69}, {"member": "a dangling bond on Si, backed by two Si and one O, at H114, 0.5 Å into the Si from interface 4, the lower (001) face of Si under SiO₂", "note": "In r²SCAN another route's start, with the reactants placed otherwise, lies 0.68 eV under this one's, so the barrier from there is that much higher.", "HSE06": 1.66, "HISS": 1.81, "r²SCAN": 1.61, "r²SCAN+rVV10": 1.6, "RPBE": 1.55}], "agreement": {"margin": 0.05, "all methods": {"on_each_member's_sign": {"agree": 2, "disagree": 0}, "on_each_pair's_order": {"agree": 1, "disagree": 0}}, "HISS against HSE06": {"on_each_member's_sign": {"agree": 2, "disagree": 0}, "on_each_pair's_order": {"agree": 1, "disagree": 0}, "mean_difference": 0.155, "mean_absolute_difference_as_percent_of_the_mean_size": 8.9, "mean_absolute_difference_in_changes_between_members_as_percent_of_their_mean_size": 6.7}, "r²SCAN against HSE06": {"on_each_member's_sign": {"agree": 2, "disagree": 0}, "on_each_pair's_order": {"agree": 1, "disagree": 0}, "mean_difference": -0.045, "mean_absolute_difference_as_percent_of_the_mean_size": 2.6, "mean_absolute_difference_in_changes_between_members_as_percent_of_their_mean_size": 6.7}, "r²SCAN+rVV10 against HSE06": {"on_each_member's_sign": {"agree": 2, "disagree": 0}, "on_each_pair's_order": {"agree": 1, "disagree": 0}, "mean_difference": -0.055, "mean_absolute_difference_as_percent_of_the_mean_size": 3.2, "mean_absolute_difference_in_changes_between_members_as_percent_of_their_mean_size": 6.7}, "RPBE against HSE06": {"on_each_member's_sign": {"agree": 2, "disagree": 0}, "on_each_pair's_order": {"agree": 1, "disagree": 0}, "mean_difference": -0.115, "mean_absolute_difference_as_percent_of_the_mean_size": 6.6, "mean_absolute_difference_in_changes_between_members_as_percent_of_their_mean_size": 6.7}}}, {"quantity": "the reverse barrier, in eV", "methods_and_checks": ["Plane-wave PAW DFT, with waves that fade out about a cutoff of 510 eV and end at 561, the one k-point (¼, ¼, ¼) and 0.01 eV of Gaussian smearing. A learned potential proposed each route, and r²SCAN and HSE06 each relaxed its ends and its elastic band, unless a member's note says otherwise. The other hybrids are single points on HSE06's path, and the other functionals on r²SCAN's. Each member has its own lowest route, so the partner atoms can differ, as well as what the series changes. A route has a start and an end. Each is this route's own local minimum, with the reactants or the products side by side, and their lowest form can lie well under it. Against 10 measured activation energies of H₂'s reaction with dangling bonds and of the H's loss, with zero-point terms, HSE06 was 0.35 eV off on average (16% of their size). That missed our marks, but beat predicting no change between like cases. The others' mean misses were: HISS 0.36 eV (17%), r²SCAN 0.39 eV (18%). At the Si and Ge of a channel, its barriers counted from H₂ in the gas were on average 0.33 eV too low (21%), and its energies to free an H atom 0.48 eV too high (18%). Some of the measured barriers count from H₂ dissolved in the oxide, which could move that first error by 0.1 eV (6%) either way. Those are all in Si, SiGe, SiC or SiO₂, and no other material's, passivant's or step's energy was checked."], "members": [{"member": "a dangling bond on Si, backed by two Si and one O, at H102, 0.6 Å into the Si from interface 1, the upper (001) face of Si under SiO₂", "note": "In HSE06 the path passes a well of at least 0.76 eV, so it is more than one step, and only one of its tops was climbed. In r²SCAN the path passes a well of at least 0.52 eV, so it is more than one step, and only one of its tops was climbed.", "HSE06": 2.23, "HISS": 2.4, "r²SCAN": 2.26, "r²SCAN+rVV10": 2.25, "RPBE": 2.21}, {"member": "a dangling bond on Si, backed by two Si and one O, at H114, 0.5 Å into the Si from interface 4, the lower (001) face of Si under SiO₂", "note": "In r²SCAN another route's start, with the reactants placed otherwise, lies 0.68 eV under this one's, so the barrier from there is that much higher.", "HSE06": 2.28, "HISS": 2.45, "r²SCAN": 2.29, "r²SCAN+rVV10": 2.3, "RPBE": 2.26}], "agreement": {"margin": 0.05, "all methods": {"on_each_member's_sign": {"agree": 2, "disagree": 0}, "on_each_pair's_order": {"agree": 0, "disagree": 0, "too_close_to_tell": 1}}, "HISS against HSE06": {"on_each_member's_sign": {"agree": 2, "disagree": 0}, "on_each_pair's_order": {"agree": 0, "disagree": 0, "too_close_to_tell": 1}, "mean_difference": 0.17, "mean_absolute_difference_as_percent_of_the_mean_size": 7.5, "mean_absolute_difference_in_changes_between_members_as_percent_of_their_mean_size": null}, "r²SCAN against HSE06": {"on_each_member's_sign": {"agree": 2, "disagree": 0}, "on_each_pair's_order": {"agree": 0, "disagree": 0, "too_close_to_tell": 1}, "mean_difference": 0.02, "mean_absolute_difference_as_percent_of_the_mean_size": 0.9, "mean_absolute_difference_in_changes_between_members_as_percent_of_their_mean_size": null}, "r²SCAN+rVV10 against HSE06": {"on_each_member's_sign": {"agree": 2, "disagree": 0}, "on_each_pair's_order": {"agree": 0, "disagree": 0, "too_close_to_tell": 1}, "mean_difference": 0.02, "mean_absolute_difference_as_percent_of_the_mean_size": 0.9, "mean_absolute_difference_in_changes_between_members_as_percent_of_their_mean_size": null}, "RPBE against HSE06": {"on_each_member's_sign": {"agree": 2, "disagree": 0}, "on_each_pair's_order": {"agree": 0, "disagree": 0, "too_close_to_tell": 1}, "mean_difference": -0.02, "mean_absolute_difference_as_percent_of_the_mean_size": 0.9, "mean_absolute_difference_in_changes_between_members_as_percent_of_their_mean_size": null}}}, {"quantity": "the reaction energy, in eV", "methods_and_checks": ["Plane-wave PAW DFT, with waves that fade out about a cutoff of 510 eV and end at 561, the one k-point (¼, ¼, ¼) and 0.01 eV of Gaussian smearing. A learned potential proposed each route, and r²SCAN and HSE06 each relaxed its ends and its elastic band, unless a member's note says otherwise. The other hybrids are single points on HSE06's path, and the other functionals on r²SCAN's. Each member has its own lowest route, so the partner atoms can differ, as well as what the series changes. A route has a start and an end. Each is this route's own local minimum, with the reactants or the products side by side, and their lowest form can lie well under it. Against 10 measured activation energies of H₂'s reaction with dangling bonds and of the H's loss, with zero-point terms, HSE06 was 0.35 eV off on average (16% of their size). That missed our marks, but beat predicting no change between like cases. The others' mean misses were: HISS 0.36 eV (17%), r²SCAN 0.39 eV (18%). At the Si and Ge of a channel, its barriers counted from H₂ in the gas were on average 0.33 eV too low (21%), and its energies to free an H atom 0.48 eV too high (18%). Some of the measured barriers count from H₂ dissolved in the oxide, which could move that first error by 0.1 eV (6%) either way. Those are all in Si, SiGe, SiC or SiO₂, and no other material's, passivant's or step's energy was checked."], "members": [{"member": "a dangling bond on Si, backed by two Si and one O, at H102, 0.6 Å into the Si from interface 1, the upper (001) face of Si under SiO₂", "note": "In HSE06 the path passes a well of at least 0.76 eV, so it is more than one step, and only one of its tops was climbed. In r²SCAN the path passes a well of at least 0.52 eV, so it is more than one step, and only one of its tops was climbed.", "HSE06": -0.42, "HISS": -0.42, "r²SCAN": -0.48, "r²SCAN+rVV10": -0.49, "RPBE": -0.52}, {"member": "a dangling bond on Si, backed by two Si and one O, at H114, 0.5 Å into the Si from interface 4, the lower (001) face of Si under SiO₂", "note": "In r²SCAN another route's start, with the reactants placed otherwise, lies 0.68 eV under this one's, so the barrier from there is that much higher.", "HSE06": -0.62, "HISS": -0.64, "r²SCAN": -0.69, "r²SCAN+rVV10": -0.69, "RPBE": -0.72}], "agreement": {"margin": 0.05, "all methods": {"on_each_member's_sign": {"agree": 2, "disagree": 0}, "on_each_pair's_order": {"agree": 1, "disagree": 0}}, "HISS against HSE06": {"on_each_member's_sign": {"agree": 2, "disagree": 0}, "on_each_pair's_order": {"agree": 1, "disagree": 0}, "mean_difference": -0.01, "mean_absolute_difference_as_percent_of_the_mean_size": 1.9, "mean_absolute_difference_in_changes_between_members_as_percent_of_their_mean_size": 10.0}, "r²SCAN against HSE06": {"on_each_member's_sign": {"agree": 2, "disagree": 0}, "on_each_pair's_order": {"agree": 1, "disagree": 0}, "mean_difference": -0.065, "mean_absolute_difference_as_percent_of_the_mean_size": 12.5, "mean_absolute_difference_in_changes_between_members_as_percent_of_their_mean_size": 5.0}, "r²SCAN+rVV10 against HSE06": {"on_each_member's_sign": {"agree": 2, "disagree": 0}, "on_each_pair's_order": {"agree": 1, "disagree": 0}, "mean_difference": -0.07, "mean_absolute_difference_as_percent_of_the_mean_size": 13.5, "mean_absolute_difference_in_changes_between_members_as_percent_of_their_mean_size": 0.0}, "RPBE against HSE06": {"on_each_member's_sign": {"agree": 2, "disagree": 0}, "on_each_pair's_order": {"agree": 1, "disagree": 0}, "mean_difference": -0.1, "mean_absolute_difference_as_percent_of_the_mean_size": 19.2, "mean_absolute_difference_in_changes_between_members_as_percent_of_their_mean_size": 0.0}}}, {"quantity": "the top's height over the separated reactants, with the site neutral, any molecule in the gas and any carrier at the band edge of Si, in eV", "methods_and_checks": ["Plane-wave PAW DFT, with waves that fade out about a cutoff of 510 eV and end at 561, the one k-point (¼, ¼, ¼) and 0.01 eV of Gaussian smearing. A learned potential proposed each route, and r²SCAN and HSE06 each relaxed its ends and its elastic band, unless a member's note says otherwise. The other hybrids are single points on HSE06's path, and the other functionals on r²SCAN's. Each member has its own lowest route, so the partner atoms can differ, as well as what the series changes. A route has a start and an end. Each is this route's own local minimum, with the reactants or the products side by side, and their lowest form can lie well under it. Against 10 measured activation energies of H₂'s reaction with dangling bonds and of the H's loss, with zero-point terms, HSE06 was 0.35 eV off on average (16% of their size). That missed our marks, but beat predicting no change between like cases. The others' mean misses were: HISS 0.36 eV (17%), r²SCAN 0.39 eV (18%). At the Si and Ge of a channel, its barriers counted from H₂ in the gas were on average 0.33 eV too low (21%), and its energies to free an H atom 0.48 eV too high (18%). Some of the measured barriers count from H₂ dissolved in the oxide, which could move that first error by 0.1 eV (6%) either way. Those are all in Si, SiGe, SiC or SiO₂, and no other material's, passivant's or step's energy was checked."], "members": [{"member": "a dangling bond on Si, backed by two Si and one O, at H102, 0.6 Å into the Si from interface 1, the upper (001) face of Si under SiO₂", "note": "In HSE06 the path passes a well of at least 0.76 eV, so it is more than one step, and only one of its tops was climbed. In r²SCAN the path passes a well of at least 0.52 eV, so it is more than one step, and only one of its tops was climbed.", "HSE06": 2.37, "HISS": 2.51, "r²SCAN": 2.35, "r²SCAN+rVV10": 2.25, "RPBE": 2.55}, {"member": "a dangling bond on Si, backed by two Si and one O, at H114, 0.5 Å into the Si from interface 4, the lower (001) face of Si under SiO₂", "note": "In r²SCAN another route's start, with the reactants placed otherwise, lies 0.68 eV under this one's, so the barrier from there is that much higher.", "HSE06": 2.18, "HISS": 2.3, "r²SCAN": 2.12, "r²SCAN+rVV10": 2.02, "RPBE": 2.36}], "agreement": {"margin": 0.05, "all methods": {"on_each_member's_sign": {"agree": 2, "disagree": 0}, "on_each_pair's_order": {"agree": 1, "disagree": 0}}, "HISS against HSE06": {"on_each_member's_sign": {"agree": 2, "disagree": 0}, "on_each_pair's_order": {"agree": 1, "disagree": 0}, "mean_difference": 0.13, "mean_absolute_difference_as_percent_of_the_mean_size": 5.7, "mean_absolute_difference_in_changes_between_members_as_percent_of_their_mean_size": 10.5}, "r²SCAN against HSE06": {"on_each_member's_sign": {"agree": 2, "disagree": 0}, "on_each_pair's_order": {"agree": 1, "disagree": 0}, "mean_difference": -0.04, "mean_absolute_difference_as_percent_of_the_mean_size": 1.8, "mean_absolute_difference_in_changes_between_members_as_percent_of_their_mean_size": 21.1}, "r²SCAN+rVV10 against HSE06": {"on_each_member's_sign": {"agree": 2, "disagree": 0}, "on_each_pair's_order": {"agree": 1, "disagree": 0}, "mean_difference": -0.14, "mean_absolute_difference_as_percent_of_the_mean_size": 6.2, "mean_absolute_difference_in_changes_between_members_as_percent_of_their_mean_size": 21.1}, "RPBE against HSE06": {"on_each_member's_sign": {"agree": 2, "disagree": 0}, "on_each_pair's_order": {"agree": 1, "disagree": 0}, "mean_difference": 0.18, "mean_absolute_difference_as_percent_of_the_mean_size": 7.9, "mean_absolute_difference_in_changes_between_members_as_percent_of_their_mean_size": 0.0}}}]}